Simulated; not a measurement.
{"formula": "CuInSeS", "space_group": "Cc", "property": "doping limits", "method": {"name": "r²SCAN supercells of the charged native defects, at one k-point, corrected for their size, and set against HSE06's band edges", "program": "VASP 6.6.1, with our DFT code for the band edges and the permittivity, and pydefect 0.10.1 for the correction", "known_error": "Where two crystals' limits differed by 0.75 eV or more, the one with the lower value had reached the higher measured carrier density in 26 of 26 p-type pairs, mostly against three oxides, and 36 of 47 n-type ones, and in wide gaps the limits can be too hopeful by 0.7 eV or more."}, "notes": ["A limit is the Fermi level at which the first of these native defects costs nothing, and says nothing of whether a dopant dissolves or is shallow.", "The remaining notes are on the crystal's structure and ground state.", "r²SCAN puts Cu's and Ag's filled d levels too high, so such a compound's gap is typically 0.6 to 1.1 eV too narrow, and can close."], "structure": {"cell": {"a": 8.006, "b": 8.007, "c": 6.958, "beta": 125.06}, "sites": [["Cu", "4a", 0, 0.1088, 0], ["In", "4a", 0.0193, 0.3709, 0.4992], ["Se", "4a", 0.3713, 0.1419, 0.2489], ["S", "4a", 0.401, 0.3873, 0.7497]], "relaxed_in": "r²SCAN", "starting_structure": "a calculated one from the Open Quantum Materials Database"}, "values": {"host_band_gap_eV": 1.0, "p_type_limit_above_valence_band_eV": -0.13, "n_type_limit_below_conduction_band_eV": -0.24, "growth_for_these_limits": "the best for each doping"}, "ground_state": {"method": "r²SCAN", "program": "our DFT code", "energy_above_hull_meV_per_atom": 2, "magnetic_order": "none"}, "notes_on_the_results": {"notes": ["The limits are from vacancies of Cu, In, Se and S; interstitial Cu, In, Se and S; the antisites S on Cu, S on In, Se on Cu, Se on In, Cu on S, Cu on Se, In on S, In on Se, In on Cu and Cu on In. Net charges are in brackets, with any spin. With its electrons paired, each is taken at its usual charges, or, if it has none, at growing charges of both signs, up to one that is too great for it, and beyond 4 only as far as its ions' full charges lead. Unpaired electrons are tried where one of those states has a level for them. A listed state needn't be the defect's stable one anywhere in the gap, and at a high charge may include carriers that the host traps beside it. The supercell has 48 atoms, and its images lie 10.6 Å apart. There, at one mean-value k-point, away from Γ, VASP relaxed 87 defect structures with PBEsol, and then, with r²SCAN, each defect's best at each charge that it held. A relaxation stops, often at its first step in the second functional, once it is predicted to gain under 4 meV more in the first or 8 meV in the second, and that gain is counted. One that runs out of steps may have up to 50 meV left. The size correction (after Kumagai and Oba) uses a static permittivity of 11.5 to 12.0 by axis, from our DFT code's perturbation theory with r²SCAN. That functional gives this crystal a direct gap of only 0.25 eV, so the permittivity is a rough one, from a coarse k-mesh that avoids the points of high symmetry.", "Aligned by the mean electrostatic potential, HSE06's valence-band top lies 0.63 eV below r²SCAN's, and its conduction-band bottom 0.11 eV above r²SCAN's, whose gap is 0.26 eV with the supercell's settings. The chemical potentials are bounded by the crystal's competing phases, calculated in our DFT code with r²SCAN at 0 K. Any lower form of its own formula is ignored. These energies put the crystal 2 meV per atom above its competing phases of other formulas, which is within the functional's error, so it is taken as level with them, which narrows the chemical potentials' range or fixes them.", "p-type limit: −0.13 eV, counted from the valence-band top into the gap, and so inside the band. Only with the Fermi level there would In on Cu (2+) cost nothing. By HSE06's edges that is too near the edge to tell whether p-type doping is hindered. This is with chemical potentials, counted from the elements at 0 K, of −0.48 eV for Cu, −1.75 eV for In, 0.00 eV for Se and −0.16 eV for S, in equilibrium with elemental Se, solid CuInS₂ from the Materials Project, solid CuInSe₂ from the Materials Project and solid Cu₂InS₃ from Alexandria. The limit depends on how stable solid Cu₂InS₃ really is, for which only a predicted structure was used.", "In that growth, with the Fermi level at the valence-band top, the formation energies, in the order in which the donors would pin it, are 0.26 eV for In on Cu (2+), 3.22 eV for interstitial In (3+), 1.08 eV for interstitial Cu (+), 1.11 eV for Se on In (+), 1.57 eV for In on Cu (+, spin 1/2), 5.91 eV for In on S (3+), 5.94 eV for In on Se (3+), 4.54 eV for In on S (2+, spin 1/2), 5.29 eV for In on Se (2+, spin 1/2), 2.78 eV for Cu on S (+), 2.80 eV for Cu on Se (+), 2.89 eV for S on In (+), 3.49 eV for In on S (+), 3.70 eV for In on Se (+) and 4.18 eV for interstitial In (+). Where a defect costs more at a greater charge, by these energies it never takes that charge with the Fermi level in the gap. In on Cu (2+) has 2 S at 2.50 Å and 2 Se at 2.60 Å, where Cu had 2 S at 2.29 Å and 2 Se at 2.45 Å.", "n-type limit: −0.24 eV, counted from the conduction-band bottom into the gap, and so inside the band. Only with the Fermi level there would the Cu vacancy (−) and Cu on In (2−) cost nothing. By HSE06's edges that is too near the edge to tell whether n-type doping is hindered. This is with chemical potentials, counted from the elements at 0 K, of 0.00 eV for Cu, −0.81 eV for In, −0.71 eV for Se and −0.87 eV for S, in equilibrium with elemental Cu, solid CuInS₂ from the Materials Project and solid CuInSe₂ from the Materials Project.", "In that growth, with the Fermi level at the conduction-band bottom, the formation energies, in the order in which the acceptors would pin it, are 0.24 eV for the Cu vacancy (−), 0.48 eV for Cu on In (2−), 1.98 eV for the In vacancy (3−), 1.02 eV for Cu on In (−, spin 1/2), 2.34 eV for the In vacancy (2−, spin 1/2), 2.52 eV for the S vacancy (2−), 3.88 eV for Cu on S (3−), 2.71 eV for the Se vacancy (2−), 4.30 eV for Cu on Se (3−), 4.66 eV for In on Se (3−), 3.30 eV for Cu on S (2−, spin 1/2), 3.67 eV for Cu on Se (2−, spin 1/2), 3.87 eV for interstitial S (2−), 1.94 eV for the Se vacancy (−, spin 1/2), 2.00 eV for the S vacancy (−, spin 1/2), 4.25 eV for In on S (2−, spin 1/2), 4.30 eV for interstitial Se (2−), 2.59 eV for Cu on S (−), 2.81 eV for Cu on Se (−), 2.97 eV for In on Se (−), 3.08 eV for In on S (−), 3.43 eV for interstitial S (−, spin 1/2) and 3.71 eV for interstitial Se (−, spin 1/2). Where a defect costs more at a greater charge, by these energies it never takes that charge with the Fermi level in the gap. Around the Cu vacancy (−), its 2 nearest S (at first 2.29 Å away) move by under 0.05 Å on average, and its 2 nearest Se (at first 2.45 Å away) move about 0.1 Å inwards.", "The S vacancy (2+), the S vacancy (+), the Se vacancy (2+), the Se vacancy (+), interstitial In (2+), S on Cu (3+), S on Cu (+), S on Cu (2+), S on In (3+), S on In (2+), Se on Cu (3+), Se on Cu (+), Se on Cu (2+), Se on In (3+), Se on In (2+), Cu on S (3+), Cu on S (2+), Cu on Se (3+), Cu on Se (2+), In on S (5+), In on S (4+), In on Se (5+) and In on Se (4+) are left out, since each doesn't hold that charge here, and takes electrons from the valence band or from distant atoms. In on S (3−) and In on Se (2−) are left out, since each doesn't hold that charge here, and gives electrons to the conduction band or to distant atoms. Whether a defect holds a charge was tested only in PBEsol or r²SCAN, so a state that is left out might be held with the Fermi level between r²SCAN's band edge and HSE06's. Both limits lie beyond r²SCAN's own band edges, so such a state could pin the Fermi level sooner. A hole or an electron in a wide orbital that is made of a band's own states is taken to move with that band's edge from r²SCAN to HSE06. The formation energies above include that change, which is 1.27 eV for S on In (+), 2.54 eV for In on S (3+), 1.27 eV for In on S (2+, spin 1/2), 2.54 eV for In on Se (3+), 1.90 eV for In on Se (2+, spin 1/2), 0.63 eV for the In vacancy (2−, spin 1/2), 0.63 eV for Cu on In (−, spin 1/2) and 0.11 eV for In on S (2−, spin 1/2)."]}, "run_times": {"this_property": ["Our DFT code, r²SCAN single point (8 atoms, 60 k-points): 11 s on 4 vCPUs (AMD EPYC).", "Our DFT code, HSE06 single point with band energies (8 atoms, 75 k-points, bands at 1 k-point): 77 s on 16 vCPUs (AMD EPYC).", "Our DFT code, r²SCAN single point with band energies (8 atoms, 5×5×5 k-mesh, bands at 4 k-points): 16 s on 4 vCPUs (AMD EPYC).", "Our DFT code, r²SCAN DFPT permittivity and Born charges with their ground state (8 atoms, 48 k-points): 2.9 min on 16 vCPUs (AMD EPYC).", "Our DFT code, r²SCAN DFPT Γ-point phonons with their ground state (8 atoms, 48 k-points): 13 min on 16 vCPUs (AMD EPYC).", "pydefect, finite-size charge corrections, 126 runs: 2 to 4 s each on 4 vCPUs, summing to 4.5 min.", "Its runs, timed or not, include those on the perfect crystal, and any on an element, but not those behind its hull of competing phases."]}}